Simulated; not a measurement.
{"formula": "Ti2AlSi3", "space_group": "Amm2", "property": "electric field gradients and quadrupole couplings", "method": {"name": "r²SCAN", "program": "dft", "known_error": "In our tests on 74 crystals, 83 quadrupole couplings of various elements lay typically 10% from the measured ones, and within 25% four times in five, though small ones can be far off."}, "notes": ["The gradients are for atoms at rest. Vzz is the tensor's principal value of largest size. A coupling is the size of eQVzz/h, for the isotope's tabulated quadrupole moment Q (Stone, IAEA, INDC(NDS)-0833, 2021). A site's number counts its element's sites in the structure's order."], "structure": {"cell": {"a": 3.594, "b": 3.608, "c": 13.446}, "sites": [["Ti", "2a", 0, 0, 0], ["Ti", "2b", 0.5, 0, 0.1936], ["Al", "2a", 0, 0, 0.3458], ["Si", "2a", 0, 0, 0.6588], ["Si", "2b", 0.5, 0, 0.5362], ["Si", "2b", 0.5, 0, 0.8491]], "relaxed_in": "r²SCAN", "starting_structure": "a calculated one from the Materials Project"}, "values": {"sites": {"Ti1": {"Vzz_1e21_V_per_m2": -1.74, "asymmetry": 0.26, "isotope": "49Ti", "quadrupole_coupling_size_MHz": 10.4, "highest_NQR_line_MHz": 2.21}, "Ti2": {"Vzz_1e21_V_per_m2": -1.47, "asymmetry": 0.54, "isotope": "49Ti", "quadrupole_coupling_size_MHz": 8.79, "highest_NQR_line_MHz": 1.83}, "Al": {"Vzz_1e21_V_per_m2": -0.76, "asymmetry": 0.12, "Vzz_axis": "along c", "isotope": "27Al", "quadrupole_coupling_size_MHz": 2.7, "highest_NQR_line_MHz": 0.807}, "Si1": {"Vzz_1e21_V_per_m2": 3.83, "asymmetry": 0.53}, "Si2": {"Vzz_1e21_V_per_m2": 4.19, "asymmetry": 0.42}, "Si3": {"Vzz_1e21_V_per_m2": 0.8, "asymmetry": 0.17}}}, "ground_state": {"method": "r²SCAN", "program": "dft", "energy_above_hull_meV_per_atom": 7, "magnetic_order": "none"}, "notes_on_the_results": {"notes": ["By Löwdin's projections, Al's p orbital along the axis of Vzz holds 0.84 electrons, and the two across it 0.69 each on average. These counts move charge from anions to cations, so they compare only between sites with like neighbours, and to about 0.03 electron. In our tests an imbalance of under 0.2 electron followed the gradient poorly.", "At Ti1, Ti2, Si1, Si2 and Si3, a coarser mesh of k-points may change the gradient by up to a quarter, or by 0.04 × 10²¹ V/m² where it is small."]}, "run_times": {"this_property": ["r²SCAN single point with electric field gradients (6 atoms, 4,320 k-points): 19 s on 16 vCPUs (AMD EPYC).", "r²SCAN single point with electric field gradients (6 atoms, 2,160 k-points): 28 s on 4 vCPUs (AMD EPYC).", "r²SCAN single point (6 atoms, 1,080 k-points): 24 s on 4 vCPUs (AMD EPYC).", "Together these used 8.5 vCPU-minutes."]}}